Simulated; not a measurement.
{"formula": "Ca2HfZrO6", "space_group": "P2_1/c", "property": "large polarons", "method": {"name": "r²SCAN, by Fröhlich's model and Feynman's solution of it, from the band masses, the Born charges and the vibrations at Γ", "program": "dft", "known_error": "In our tests on six simple semiconductors and halides, the electrons' coupling lay within 20% of the value that follows from measurements in five (listed by Devreese, arXiv:cond-mat/0004497) and was half of it in CuCl (whose measured phonon we took from memory), and holes, edges of d or f bands and compounds of Pb, Bi or Po weren't tested."}, "notes": ["Spin–orbit coupling is left out. Where an edge is made of the levels of Hf, other than s levels, it can change that carrier's mass severalfold, and the other values change with the mass.", "Masses are in electron masses, at the polar phonons' energy from each band edge, and α is the Fröhlich coupling. The model leaves out short-range forces, which can trap a carrier whatever its α.", "Here k is in the reciprocal vectors of the cell that is given.", "The remaining notes are on the crystal's structure and ground state.", "The gap in r²SCAN is typically 20 to 30% too narrow, by our tests."], "values": {"electron_frohlich_coupling": 2.83, "electron_polaron_binding_meV": 215, "electron_polaron_mass_m_e": 1.9, "hole_frohlich_coupling": 3.77, "hole_polaron_binding_meV": 294, "hole_polaron_mass_m_e": null, "mean_longitudinal_polar_phonon_meV": 73}, "structure": {"cell": {"a": 5.567, "b": 5.753, "c": 9.737, "beta": 124.85}, "sites": [["Ca", "4e", 0.2367, 0.051, 0.7501], ["Hf", "2a", 0, 0, 0], ["Zr", "2d", 0.5, 0, 0.5], ["O", "4e", 0.1407, 0.2016, 0.4436], ["O", "4e", 0.2449, 0.6998, 0.444], ["O", "4e", 0.3549, 0.0401, 0.2489]], "relaxed_in": "r²SCAN", "starting_structure": "a calculated one from the Alexandria database"}, "ground_state": {"method": "r²SCAN", "program": "dft", "energy_above_hull_meV_per_atom": 0, "magnetic_order": "none"}, "notes_on_the_results": {"notes": ["ε∞ is 4.17 and ε₀ is 32.8, and 1/ε∞ − 1/ε₀, as a mean over directions, is 0.208. The longitudinal polar modes that screen most lie between 48 and 89 meV.", "Electrons, at Γ: the conductivity mass is 1.0, and α uses ⟨√m⟩² = 0.95. Summed over the polar modes, α is 2.83, and with a mean phonon of 73 meV the length √(ħ/2mω) is 7.4 Å. The polaron is bound by 215 meV, and its mass is 1.9.", "Holes, at Γ: the conductivity mass is 2.0, and α uses ⟨√m⟩² = 1.7. Summed over the polar modes, α is 3.77, and with a mean phonon of 74 meV the length √(ħ/2mω) is 5.4 Å. The polaron is bound by 294 meV, and its mass is 7.0. With the band's anisotropy, the coupling adds to the polaron's mass, to first order, as α = 5.46 would in a round band. By direction and band, the masses run from about 0.59 to 6.7 or more, so one mass stands for them only roughly. So heavy a carrier, with so short a length, may really be a small polaron, which this model doesn't describe. Many carriers would lie further from the edge than the band was followed, so the conductivity mass and the polaron's mass are rough. The band is no ellipsoid, and by a rough estimate its warping could change the polaron's mass by over a fifth. So the polaron's mass counts as no value. Another valley at the zone-boundary point k = (0.5, 0.5, −0.5), 0.14 eV further from the gap, is left out.", "Each band within 0.12 eV of an edge is calculated out to 0.4 Å⁻¹ from it, and interpolated smoothly between the calculated directions. The conductivity mass is from the carriers' mean squared speed in those bands, by Boltzmann's weights. Their kT is set to two fifths of the phonons' energy, so that a parabolic band's current would be carried at that energy.", "For the coupling and the range of masses, a band is taken as a parabola in each direction, which understates α and the polaron's mass where it flattens further out. Where it doesn't reach the phonons' energy, the parabola is fitted where it comes nearest to that, and is rough. In the coupling, a split-off band counts by its Boltzmann factor at 300 K, or is left out if it's over 0.04 eV away and flat in some direction. A polaron's mass is the conductivity mass times the factor that Feynman's whole solution gives for the ellipsoid that best fits its band."]}, "run_times": {"this_property": ["r²SCAN DFPT Γ-point phonons, permittivity and Born charges with their ground state (20 atoms, 36 k-points, further k-points of its own for the field's response): 61 s on 16 vCPUs (AMD EPYC).", "r²SCAN single point with band energies (20 atoms, 36 k-points, bands at 105 k-points): 20 s on 16 vCPUs (AMD EPYC).", "r²SCAN single point with band energies, 3 runs (20 atoms, 36 k-points): from 12 s (bands at 6 k-points) to 63 s (bands at 20 k-points) on 4 vCPUs, summing to 95 s.", "r²SCAN single point with band energies (20 atoms, 36 k-points, bands at 169 k-points): 30 s on 4 vCPUs (Intel Xeon).", "Together these used 30 vCPU-minutes."]}}